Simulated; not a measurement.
{"formula": "Cs2Fe2Br7", "space_group": "Cm", "property": "Bader charges", "method": {"name": "r²SCAN+U+rVV10 (U = 2.5 eV on Fe), with Bader's analysis of the density", "program": "our DFT code", "known_error": "In our tests on over 100 crystals, our DFT code's and VASP's mean charges of an element differed by 0.01 e in the median, and by about 0.3 e at most, in perchlorates, where our DFT code's match a calculation with all the electrons."}, "notes": ["Sites are numbered by element in the order of the structure's list, and are given only where an element's atoms differ by 0.05 e or more.", "A Bader charge is not an oxidation state: in a salt it's usually smaller, and in an alloy it also counts how the atoms share the space.", "Our own script averages the atoms' charges, and gives any maximum of the density on a bond between two like atoms of a non-metal or metalloid to those atoms.", "The remaining notes are on the crystal's structure and ground state.", "In our tests on five chlorides and bromides, the gap in r²SCAN with a U was up to 1.5 eV too narrow.", "r²SCAN+U+rVV10 can choose the wrong magnetic order, or give one to a crystal that really has none.", "With a U, an order of the d orbitals can distort a crystal far more than it really does."], "caution": "The crystal's structure or ground state is in some doubt; see the notes after the results.", "structure": {"cell": {"a": 12.224, "b": 12.498, "c": 6.422, "beta": 121.52}, "sites": [["Cs", "4b", 0, 0.2047, 0], ["Fe", "2a", 0.2301, 0, 0.6066], ["Fe", "2a", 0.7212, 0, 0.3495], ["Br", "2a", 0.2575, 0, 0.2672], ["Br", "2a", 0.5019, 0, 0.0264], ["Br", "2a", 0.7342, 0, 0.7273], ["Br", "4b", 0.1802, 0.1735, 0.6887], ["Br", "4b", 0.3162, 0.342, 0.3176]], "relaxed_in": "r²SCAN+U+rVV10 (U = 2.5 eV on Fe)", "starting_structure": "a calculated one from the Alexandria database"}, "values": {"mean_charges_e": {"Cs": 0.86, "Fe": 1.28, "Br": -0.61}, "charges_of_unlike_sites_e": {"Fe1": 1.17, "Fe2": 1.4, "Br1": -0.65, "Br2": -0.59, "Br3": -0.56, "Br4": -0.66, "Br5": -0.58}, "mean_basin_volumes_Å3": {"Cs": 38.7, "Fe": 14.2, "Br": 41.2}}, "ground_state": {"method": "r²SCAN+U+rVV10", "program": "our DFT code", "energy_above_hull_meV_per_atom": 87, "magnetic_order": "ferromagnetic", "kind_of_order_is_decided_in_this_method": false}, "notes_on_the_results": {"notes": ["The basins leave out 6% of the cell, where the density is under 0.001 electrons per bohr³.", "The remaining notes are on the crystal's structure and ground state.", "The crystal's relaxation moved far from the starting structure.", "The crystal's relaxation began in space group C2/m with 11 atoms in the primitive cell, and didn't keep that symmetry.", "The magnetic order is undecided, since an order that lay near or below parallel spins in rougher runs has no final run on this structure."]}, "run_times": {"this_property": ["Our DFT code, r²SCAN+U+rVV10 single point with Bader charges (11 atoms, 96 k-points, spin-polarised): 71 s on 16 vCPUs (Intel Xeon)."]}}